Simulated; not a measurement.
{"formula": "PtGeS", "space_group": "Pca2_1", "property": "spin–orbit splittings at the band edges", "method": {"name": "r²SCAN with spin–orbit coupling", "program": "dft", "known_error": "In our tests on 11 semiconductors with no atom heavier than tellurium, r²SCAN's split-off energies were typically 5% under the measured ones (in Carrier and Wei, arXiv:cond-mat/0403409), while its gaps are usually too narrow, and its spin splittings have had only one test against measurement (Sakano et al., arXiv:1205.3005)."}, "notes": ["The bands, and so the gap, were made self-consistent with spin–orbit coupling, with no atom moved.", "Coordinates of k are in the reciprocal axes of the conventional cell."], "values": {"r²SCAN_gap_without_the_coupling_eV": 1.04, "r²SCAN_gap_with_the_coupling_eV": 1.04, "valence_top_at": "near k = (0.4, 0.37, 0)", "conduction_bottom_at": "near k = (0.4, 0.5, 0.39)", "valence_spin_splitting_meV": 32, "conduction_spin_splitting_meV": 74}, "structure": {"cell": {"a": 5.896, "b": 5.936, "c": 5.868}, "sites": [["Pt", "4a", 0.003, 0.2498, 0], ["Ge", "4a", 0.1132, 0.1317, 0.3864], ["S", "4a", 0.1136, 0.637, 0.1109]], "relaxed_in": "r²SCAN", "starting_structure": "a calculated one from the Materials Project"}, "ground_state": {"method": "r²SCAN", "program": "dft", "energy_above_hull_meV_per_atom": 0, "magnetic_order": "none"}, "notes_on_the_results": {"notes": ["Without the coupling, neither edge is a threefold level that lies clear of the other bands, so no split-off energy is given.", "Spins at the valence edge: the band's two branches lie 32 meV apart. The edge lies 0.173 Å⁻¹ from the zone-boundary point k = (0.5, 0.5, 0), where time reversal makes them meet, and 105 meV higher than the band there. That is more than the splitting, so the edge has been moved by something else, and no linear coefficient describes it. Close to that point the band's branches part by 2αk, with α of 1.18 eV Å along [1 0 0], 0.37 along [0 0 1], and next to nothing at right angles to both, which doesn't count as the edge's.", "Spins at the conduction edge: the band's two branches lie 74 meV apart. The edge lies 0.162 Å⁻¹ from the zone-boundary point k = (0.5, 0.5, 0.5), where time reversal makes them meet, and 428 meV lower than the band there. That is more than the splitting, so the edge has been moved by something else, and no linear coefficient describes it.", "The remaining notes are on the crystal's structure and ground state.", "At its size, the gap in r²SCAN is typically 20 to 40% too narrow, by our tests, and can be under half the real one."]}, "run_times": {"this_property": ["r²SCAN+SOC single point with band energies (12 atoms, 54 k-points, with a search for the band edges over many further k-points): 39 s on 16 vCPUs (AMD EPYC)."]}}